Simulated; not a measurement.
{"formula": "La9In4C", "space_group": "I4/m", "property": "electric field gradients and quadrupole couplings", "method": {"name": "r²SCAN", "program": "dft", "known_error": "These runs use the DFT code's usual PAW data, as the ground state did."}, "notes": ["The gradients are for atoms at rest. Vzz is the tensor's principal value of largest size. A coupling is the size of eQVzz/h, for the isotope's tabulated quadrupole moment Q (Stone, IAEA, INDC(NDS)-0833, 2021). A site's number counts its element's sites in the structure's order.", "Spin–orbit coupling is left out, which can move the gradients at and beside In. In our tests it moved some heavy elements' by next to nothing, and Bi's in Bi₂Se₃ by over half.", "At La1, La2, La3 and C, a coarser mesh of k-points may change the gradient by up to a quarter, or by 0.04 × 10²¹ V/m² where it is small.", "The gradients are those of the magnetic state, whose order, uneven filling of the orbitals or slight distortion can give a site a gradient or an asymmetry that the structure's symmetry forbids. Where it makes a site's atoms differ, the largest is given. An NQR line leaves out the hyperfine field of that order, which would split it.", "The remaining notes are on the crystal's structure and ground state.", "r²SCAN can give a metal moments that are too large, or that the real one lacks, and can choose the wrong order."], "caution": "The crystal's structure or ground state is in some doubt; see the notes after the results.", "structure": {"cell": {"a": 12.902, "c": 5.465}, "sites": [["La", "2a", 0, 0, 0], ["La", "8h", 0.0979, 0.376, 0], ["La", "8h", 0.3263, 0.5996, 0], ["In", "8h", 0.1106, 0.7619, 0], ["C", "2b", 0, 0, 0.5]], "relaxed_in": "r²SCAN", "starting_structure": "a calculated one, made by putting other elements into a structure from the Materials Project or the Crystallography Open Database and relaxing it with the learned potential PET-OMat"}, "values": {"sites": {"La1": {"Vzz_1e21_V_per_m2": -21.8, "asymmetry": 0.0, "isotope": "139La", "quadrupole_coupling_size_MHz": 109, "highest_NQR_line_MHz": 23.3}, "La2": {"Vzz_1e21_V_per_m2": -7.67, "asymmetry": 0.57, "isotope": "139La", "quadrupole_coupling_size_MHz": 38.2, "highest_NQR_line_MHz": 7.9}, "La3": {"Vzz_1e21_V_per_m2": -15.5, "asymmetry": 0.21, "isotope": "139La", "quadrupole_coupling_size_MHz": 77.3, "highest_NQR_line_MHz": 16.5}, "In": {"Vzz_1e21_V_per_m2": 4.41, "asymmetry": 0.49, "Vzz_axis": "at right angles to c", "isotope": "115In", "quadrupole_coupling_size_MHz": 82.3, "highest_NQR_line_MHz": 13.5}, "C": {"Vzz_1e21_V_per_m2": 0.64, "asymmetry": 0.0}}}, "ground_state": {"method": "r²SCAN", "program": "dft", "energy_above_hull_meV_per_atom": 18, "magnetic_order": "antiferromagnetic", "kind_of_order_is_decided_in_this_method": false}, "notes_on_the_results": {"notes": ["By Löwdin's projections in the DFT code, In's p orbital along the axis of Vzz holds 0.79 electrons, and the two across it 0.84 each on average. These counts move charge from anions to cations, so they compare only between sites with like neighbours, and to about 0.03 electron. In our tests an imbalance of under 0.2 electron followed the gradient poorly.", "The remaining notes are on the crystal's structure and ground state.", "The magnetic order is undecided, since the lowest states are too close to rank with confidence."]}, "run_times": {"this_property": ["r²SCAN single point with electric field gradients (28 atoms, 108 k-points, spin-polarised): 3.0 min on 16 vCPUs (Intel Xeon).", "r²SCAN single point with electric field gradients on a coarser k-mesh as a check (28 atoms, 72 k-points, spin-polarised): 2.1 min on 16 vCPUs (Intel Xeon).", "r²SCAN single point, 2 runs (28 atoms, 96 k-points, spin-polarised): 2.0 to 2.1 min each on 16 vCPUs (AMD EPYC).", "Together these used 2.4 vCPU-hours."]}}